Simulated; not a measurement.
{"formula": "Zr5Pb3", "space_group": "P6_3/mcm", "property": "relaxed structure and ground state", "method": {"name": "RPBE", "program": "dft", "in_general": "The crystal is relaxed with density functional theory in a plane-wave PAW code, using RPBE, a GGA functional, with spin. DFT starts from a learned potential's guess (PET-MAD or PET-OMat) where that lies near the starting structure, and from the starting structure too where the guess goes far. A few collinear magnetic orders are tried wherever a moment survives, and the relaxation keeps the starting symmetry unless such an order lowers it. All this is at 0 K, for perfectly ordered crystals, without zero-point energy, spin–orbit coupling, a Hubbard U or long-range dispersion forces."}, "structure": {"cell": {"a": 8.719, "c": 5.921}, "sites": [["Zr", "4d", "1/3", "2/3", 0], ["Zr", "6g", 0.2463, 0, 0.25], ["Pb", "6g", 0.6092, 0, 0.25]], "relaxed_in": "RPBE", "starting_structure": "a measured one from the Crystallography Open Database", "before_relaxation": {"space_group": "P6_3/mcm", "cell": {"a": 8.529, "c": 5.852}, "sites": [["Zr", "4d", "1/3", "2/3", 0], ["Zr", "6g", 0.25, 0, 0.25], ["Pb", "6g", 0.61, 0, 0.25]]}}, "values": {"volume_Å3_per_atom": 24.36, "density_g_per_cm3": 9.18, "formation_energy_eV_per_atom": -0.221, "band_gap_eV": 0.0, "magnetic_order": "none"}, "measured": ["Measured at an unlisted temperature: a = 8.529 Å and c = 5.852 Å (Monatshefte für Chemie 84, 169, 1953; COD 1522609). The relaxed volume is 5.7% larger. In the measured cell, the relaxed fractional coordinates put every atom within 0.04 Å of its measured place."], "notes_on_the_results": {"notes": ["Relaxed Zr₅Pb₃: space group P6_3/mcm, 16 atoms in the primitive cell, 24.36 Å³ per atom, 9.18 g/cm³", "Neighbours: Zr1 has 8 Zr (2 at 2.96 and 6 at 3.66 Å) and 6 Pb at 3.07 Å. Zr2 has 5 Pb (2 at 2.98, 1 at 3.16 and 2 at 3.22 Å) and 10 Zr (8 at 3.66 and 2 at 3.72 Å). Pb has 9 Zr at 2.98 to 3.22 Å and 2 Pb at 3.52 Å.", "Formation energy: −0.221 eV per atom, from hcp Zr (space group P6_3/mmc) and fcc Pb (space group Fm-3m).", "Magnetism: no moments. No lower state came from starting with parallel or opposed spins.", "Band gap (RPBE): none, so it is a metal. The density of states at the Fermi level, averaged over about 0.1 eV, is 0.65 per eV per atom."]}, "run_times": {"this_calculation": ["RPBE single point, 10 runs (16 atoms): from 11 s (96 k-points, light settings) to 52 s (96 k-points, spin-polarised, light settings) on 4 vCPUs (Intel Xeon), summing to 4.4 min.", "RPBE single point, 2 runs (16 atoms, 96 k-points, spin-polarised, light settings): 18 to 21 s each on 16 vCPUs (AMD EPYC).", "RPBE relaxation (16 atoms, 175 k-points, 5 steps): 8 s on 16 vCPUs (AMD EPYC).", "RPBE single point with band energies (16 atoms, 175 k-points, bands at 78 k-points): 14 s on 16 vCPUs (AMD EPYC).", "Together these used 34 vCPU-minutes."]}}